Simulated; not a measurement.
{"formula": "MnO2", "space_group": "Pnma", "property": "Bader charges", "method": {"name": "r²SCAN+U (U = 1.7 eV on Mn), with Bader's analysis of the density", "program": "our DFT code", "known_error": "In our tests on over 100 crystals, our DFT code's and VASP's mean charges of an element differed by 0.01 e in the median, and by about 0.3 e at most, in perchlorates, where our DFT code's match a calculation with all the electrons."}, "notes": ["Sites are numbered by element in the order of the structure's list, and are given only where an element's atoms differ by 0.05 e or more.", "A Bader charge is not an oxidation state: in a salt it's usually smaller, and in an alloy it also counts how the atoms share the space.", "Our own script averages the atoms' charges, and gives any maximum of the density on a bond between two like atoms of a non-metal or metalloid to those atoms.", "The remaining notes are on the crystal's structure and ground state.", "In our tests on oxides, the gap in r²SCAN with a U missed measured ones by 0.5 eV on average, and was about as often too wide as too narrow.", "r²SCAN+U can choose the wrong magnetic order, or give one to a crystal that really has none."], "values": {"mean_charges_e": {"Mn": 2.03, "O": -1.01}, "charges_of_unlike_sites_e": {"O1": -1.06, "O2": -0.96}, "mean_basin_volumes_Å3": {"Mn": 6.7, "O": 11.6}}, "structure": {"cell": {"a": 9.24, "b": 2.863, "c": 4.52}, "sites": [["Mn", "4c", 0.1347, 0.25, 0.0285], ["O", "4c", 0.28, 0.25, 0.3211], ["O", "4c", 0.4655, 0.25, 0.7145]], "relaxed_in": "r²SCAN+U (U = 1.7 eV on Mn)", "starting_structure": "a measured one from the Crystallography Open Database"}, "ground_state": {"method": "r²SCAN+U", "program": "our DFT code", "energy_above_hull_meV_per_atom": 0, "magnetic_order": "antiferromagnetic"}, "run_times": {"this_property": ["Our DFT code, r²SCAN+U single point with Bader charges (12 atoms, 324 k-points, spin-polarised): 18 s on 16 vCPUs (AMD EPYC)."]}}